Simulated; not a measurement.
{"formula": "Sr12Fe8O27", "space_group": "P-1", "property": "magnetic ground state among collinear orders", "method": {"name": "r²SCAN+U (U = 2.5 eV on Fe)", "program": "dft", "known_error": "On oxides and halides with a U in our tests, it told rightly whether a magnet has a net moment or is an antiferromagnet in 158 of 184, missed measured ordered moments by 0.3 μB on average, and gave an order to 10 of 11 that really have none. Its competing phases and elements may have used any of our builds. Put on one zero, their energies agreed within 0.13 meV per atom in nine of ten, but about one magnetic run in fifty ended in another state."}, "notes": ["The moments are spins alone, and a site's is that within a sphere whose radius is about 0.4 of its atom's shortest bond.", "A label such as Fe1 counts that element's sites, in the structure's order.", "The polarisation is averaged over about 0.1 eV."], "caution": "Some of these results are doubtful; see the notes after them.", "structure": {"cell": {"a": 7.74, "b": 8.645, "c": 10.436, "alpha": 94.73, "beta": 100.7, "gamma": 116.58}, "sites": [["Sr", "2i", 0.0137, 0.3432, 0.366], ["Sr", "2i", 0.113, 0.7423, 0.9999], ["Sr", "2i", 0.2373, 0.1594, 0.634], ["Sr", "2i", 0.2602, 0.84, 0.3627], ["Sr", "2i", 0.3705, 0.2573, 1], ["Sr", "2i", 0.4886, 0.6586, 0.6342], ["Fe", "2i", 0.0714, 0.0481, 0.192], ["Fe", "2i", 0.179, 0.4539, 0.8062], ["Fe", "2i", 0.3239, 0.5501, 0.1937], ["Fe", "2i", 0.4218, 0.948, 0.7932], ["O", "1a", 0, 0, 0], ["O", "2i", 0.0527, 0.1997, 0.8081], ["O", "2i", 0.0717, 0.5474, 0.1914], ["O", "2i", 0.1122, 0.413, 0.6143], ["O", "2i", 0.1418, 0.0965, 0.3834], ["O", "2i", 0.194, 0.9548, 0.8204], ["O", "2i", 0.1958, 0.2955, 0.192], ["O", "2i", 0.2474, 0.4958, 0.0004], ["O", "2i", 0.3133, 0.7154, 0.8219], ["O", "2i", 0.3294, 0.0454, 0.1815], ["O", "2i", 0.3477, 0.8998, 0.6037], ["O", "2i", 0.4006, 0.6042, 0.3856], ["O", "2i", 0.429, 0.4527, 0.8097], ["O", "2i", 0.4475, 0.8047, 0.1788]], "relaxed_in": "r²SCAN+U (U = 2.5 eV on Fe)", "starting_structure": "a calculated one from the Materials Project"}, "values": {"magnetic_order": "ferromagnetic", "kind_of_order_is_decided_in_this_method": false, "net_moment_μB_per_formula_unit": 34.0, "magnetisation_T": 0.66, "site_moments_μB": {"Fe1": 3.59, "Fe2": 3.62, "Fe3": 3.6, "Fe4": 3.37, "O1": 0.04, "O2": 0.09, "O3": 0.09, "O4": 0.1, "O5": 0.08, "O6": 0.1, "O7": 0.08, "O9": 0.1, "O10": 0.1, "O11": 0.24, "O12": 0.1, "O13": 0.08, "O14": 0.1}, "spin_polarisation_at_fermi_level_percent": 100, "whole_band_gap_of_the_insulating_spin_eV": 1.49, "list_of_orders": [{"order": "parallel spins", "energy_meV_per_magnetic_atom": 0}, {"order": "spins opposed in none of the Fe2–Fe4 pairs at 3.85 Å, none of the Fe3–Fe4 pairs at 3.86 Å, none of the Fe1–Fe4 pairs at 3.86 Å and all of the Fe4–Fe4 pairs at 6.51 Å", "energy_meV_per_magnetic_atom": 0.1}, {"order": "spins opposed in none of the Fe2–Fe4 pairs at 3.85 Å, all of the Fe3–Fe4 pairs at 3.86 Å, all of the Fe1–Fe4 pairs at 3.86 Å and all of the Fe4–Fe4 pairs at 6.51 Å", "energy_meV_per_magnetic_atom": 25}, {"order": "spins opposed in all of the Fe2–Fe4 pairs at 3.85 Å, all of the Fe3–Fe4 pairs at 3.86 Å, all of the Fe1–Fe4 pairs at 3.86 Å and none of the Fe4–Fe4 pairs at 6.51 Å", "energy_meV_per_magnetic_atom": 230}]}, "ground_state": {"method": "r²SCAN+U", "program": "dft", "energy_above_hull_meV_per_atom": 0}, "notes_on_the_results": {"notes": ["By their coarse meshes of k-points, the list's energies can be several meV off.", "The magnetic order is undecided, since the lowest states are too close to rank with confidence. One of them has opposed spins and no net moment, and the values are for another. The pairs that O bridges at over 140° are Fe–O–Fe at 3.87 Å (167 to 180°) and 3.90 Å (177°).", "This is the lowest state found from 44 collinear starts. The list's distances and energies, per Fe, are from rougher runs with fewer k-points, on the structure relaxed from parallel spins. With the full k-points, and relaxed only where that promised a gain, the best other state lies 0.1 meV per Fe higher. The list leaves out further states, from +25 up.", "The electrons with a U may settle in several states, and this is the lowest that a search found in this cell.", "It is a half-metal, with its gap in the minority spin.", "The crystal comes out as a metal with its U, which suits insulators: a U favours moments, and an order of charges or orbitals that would open a gap can be missed."]}}